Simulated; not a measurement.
{"formula": "AgSbO3", "space_group": "Fd-3m", "property": "an insulator's gap by self-consistent GW, the same whatever the starting functional", "method": {"name": "QSGW, starting from the crystal as relaxed in r²SCAN", "program": "VASP 6.6.1; our DFT code", "as_run": ["QSGW, by VASP on top of our DFT code's G₀W₀, on the structure that r²SCAN relaxed in our DFT code, without spin–orbit coupling or phonons. Starting from HSE06, the levels and orbitals are iterated in both G and the screening."], "by_quantity": ["band gap, least direct gap: QSGW"], "in_general": "Quasiparticle self-consistent GW iterates the levels and orbitals until they reproduce themselves, so it doesn't depend on the starting functional. Its screening lacks the attraction between electrons and holes and is too weak, so its gaps were 0.55 eV wider than measured ones on average over 154 crystals (Großmann and colleagues, 2025). Spin–orbit coupling and phonons, which both narrow gaps, are left out. Our DFT code calculates the first step and VASP the further cycles. Our own scripts extrapolate the first step in plane waves and k-points, add the cycles' change, corrected for their coarse mesh, and interpolate onto denser bands."}, "notes": ["QSGW, by VASP on top of our DFT code's G₀W₀, on the structure that r²SCAN relaxed in our DFT code, without spin–orbit coupling or phonons. Starting from HSE06, the levels and orbitals are iterated in both G and the screening."], "values": {"band_gap_by_QSGW_in_eV": 3.75, "least_direct_gap_by_QSGW_in_eV": 3.77}, "structure": {"origin_choice": 2, "cell": {"a": 10.285}, "sites": [["Ag", "16c", 0, 0, 0], ["Sb", "16d", 0.5, 0.5, 0.5], ["O", "48f", 0.4257, 0.125, 0.125]], "relaxed_in": "r²SCAN", "starting_structure": "a measured one from the Crystallography Open Database"}, "notes_on_the_results": {"notes": ["Band gap by QSGW: 3.75 eV, indirect, from L to Γ. The least direct gap is 3.77 eV, at Γ. Other k-points, in another valley or along a flat band, lie so near an edge in energy that whether the gap is direct is too close to tell. Taken at face value, the valence band is 0.02 eV lower at Γ than at L.", "Between the two edge states HSE06 gives a gap of 2.11 eV, one step of GW from it gives 2.99 and QSGW gives 3.75.", "Spin–orbit coupling narrows r²SCAN's gap by 0.13 eV, which isn't included."], "on_the_method": {"caveats": ["The numerical error is about ±0.15 eV, its largest part from interpolating between the mesh's k-points."], "uncertainty_of_the_calculation": {"band gap": "0.15 eV"}}}, "run_times": {"this_calculation": ["Our DFT code, G₀W₀@HSE06 quasiparticle energies with their ground state (20 atoms, 16 k-points, 722 bands, 100 eV screening cutoff): 50 s on 4 vCPUs (AMD EPYC).", "Our DFT code, G₀W₀@HSE06 quasiparticle energies with their ground state (20 atoms, 4×4×4 k-mesh, 722 bands, 100 eV screening cutoff): 79 s on 16 vCPUs (Intel Xeon).", "Our DFT code, G₀W₀@r²SCAN quasiparticle energies with their ground state, 3 runs (20 atoms, 4 k-points): from 9 s (722 bands, 100 eV screening cutoff) to 31 s (1,425 bands, 165 eV screening cutoff) on 4 vCPUs (AMD EPYC), summing to 55 s.", "Our DFT code, G₀W₀@r²SCAN quasiparticle energies with their ground state (20 atoms, 4 k-points, 2,705 bands, 260 eV screening cutoff): 41 s on 16 vCPUs (AMD EPYC).", "Our DFT code, r²SCAN single point with band energies (20 atoms, 5×5×5 k-mesh, bands at 3 k-points): 5 s on 4 vCPUs (AMD EPYC 9R45).", "Our DFT code, r²SCAN+SOC single point with band energies (20 atoms, 4×4×4 k-mesh, with a search for the band edges over many further k-points): 9 s on 16 vCPUs (AMD EPYC)."]}}